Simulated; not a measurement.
{"formula": "Y8PtP3Te4", "space_group": "R-3m", "property": "orbital make-up of the electronic states", "method": {"name": "r²SCAN+rVV10, with Löwdin's projections of the states", "program": "our DFT code", "known_error": "In our tests on 61 crystals, our DFT code and VASP agreed within 0.05 eV on a centre and 1 point on a share nine times in ten, but another choice of orbitals often changes a share by 10 to 60% of itself, and typically moves a centre by 0.1 eV, or by 0.3 for an early metal's d and 0.7 for a metal's p."}, "notes": ["Our DFT code projects the states on free atoms' orbitals, made orthogonal by Löwdin's method, and our own script averages over energy, so counts and shares are approximate.", "A shell's centre is the mean energy of the middle 80% of its filled states, over all its element's atoms, and its marks are the means around their 10% and 90% points. Its count includes its share of the bonds, so a formally empty shell has one too.", "Energies are from the Fermi level, and states are counted down to −12 eV, or −17 for Y 4d, P 3p, Te 5s and Te 5p. A shell may have gaps between its marks, so its centre is a mean and needn't be a level. Weight in a distant band can pull a mark far out, and the centre too.", "Densities of states are of both spins, and are converged to about 5%, except beside narrow peaks and in dips. Those at the Fermi level are averaged over about 0.1 eV, so beside a steep edge they take in its tail.", "The rest of the states lies in shells that aren't named, such as most elements' outer s, or in no orbital, as between the atoms. Most metals' empty p shells aren't projected on, so their neighbours' counts and shares take in part of that weight.", "The d shell of Y is wide enough to take in part of the neighbours' states, so its weight in the filled states and at the Fermi level can be too high.", "These states are calculated without spin–orbit coupling, which would split Pt 5d and Te 5p."], "caution": "The crystal's structure or ground state is in some doubt; see the notes after the results.", "values": {"filled_shells": {"Y 4d": {"electrons_per_atom": 2.1, "centre_eV": null, "lower_mark_eV": null, "upper_mark_eV": -0.2}, "Pt 5d": {"electrons_per_atom": 9.0, "centre_eV": -3.7, "lower_mark_eV": -4.2, "upper_mark_eV": -2.9}, "P 3p": {"electrons_per_atom": 4.0, "centre_eV": -3.18, "lower_mark_eV": -4.5, "upper_mark_eV": -2.4}, "Te 5s": {"electrons_per_atom": 1.6, "centre_eV": -12.23, "lower_mark_eV": -12.6, "upper_mark_eV": -11.5}, "Te 5p": {"electrons_per_atom": 4.6, "centre_eV": -3.82, "lower_mark_eV": -5.2, "upper_mark_eV": -2.5}}, "states_at_the_fermi_level_per_eV_per_atom": 0.47, "mean_states_per_eV_per_atom_in_ranges_from_the_fermi_level": {"−1.5 to 0 eV": 0.21, "−0.3 to 0 eV": 0.54, "0 to 0.3 eV": 0.48, "0 to 1.5 eV": 0.45}, "shares_at_the_fermi_level_percent": {"Y 4d": 79, "Te 5p": 5, "P 3p": 3, "Pt 5d": 2, "the rest": 11}, "states_at_the_fermi_level_per_eV_per_atom_of_its_element": {"Y 4d": 0.74, "Pt 5d": 0.13, "P 3p": 0.074, "Te 5s": 0.005, "Te 5p": 0.089}}, "structure": {"cell": {"a": 8.304, "c": 20.942}, "sites": [["Y", "6c", 0, 0, 0.2627], ["Y", "18h", 0.1671, 0.8329, 0.5956], ["Pt", "3a", 0, 0, 0], ["P", "9e", 0.5, 0, 0], ["Te", "3b", 0, 0, 0.5], ["Te", "9d", 0.5, 0, 0.5]], "relaxed_in": "r²SCAN+rVV10", "starting_structure": "a calculated one from the Alexandria database"}, "ground_state": {"method": "r²SCAN+rVV10", "program": "our DFT code", "energy_above_hull_meV_per_atom": 53, "magnetic_order": "ferromagnetic", "kind_of_order_is_decided_in_this_method": false}, "notes_on_the_results": {"notes": ["Part of Y 4d lies far down, among the s bands, which pull its lower mark down to −8.3 eV, and can pull its centre too, which comes out at −3.12 eV, so neither is given as a value.", "Within 1.5 eV of the Fermi level the density of states, per eV and atom and averaged over about 0.1 eV, is highest (0.64) at the upper end of that range. Unaveraged, it is under 0.002, as in a gap or a very light band, from about −1.62 to −0.92 eV.", "The remaining notes are on the crystal's structure and ground state.", "The magnetic order is undecided, since a rougher run with opposed spins, which are slight within the atomic spheres, ended near or below parallel spins and wasn't followed up. DFT often gives a metal weak moments that the real one lacks, so this one's may not be real."]}, "run_times": {"this_property": ["Our DFT code, r²SCAN+rVV10 single point with density of states (16 atoms, 5×5×5 k-mesh, 10×10×10 k-mesh for the density of states, spin-polarised): 58 s on 16 vCPUs (AMD EPYC)."]}}